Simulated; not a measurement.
{"property": "binding energies and charge levels of a defect pair", "host": "silicon", "formula": "Si", "space_group": "Fd-3m", "defect": "C on a site of Si next to Ge on a site of Si", "symbol": "C_Si–Ge_Si", "method": "The defects' values and the gaps are calculated by DFT, and not measured. The main ones are the hybrid HSE06's, with r²SCAN's beside them where those were obtained. The program is the DFT code, a plane-wave PAW code, at 420 eV, with one mean-value k-point in each supercell. In every functional the cell is held at r²SCAN's lattice, and the host's sites and the distances between them are r²SCAN's. At each charge r²SCAN relaxed many starts in the small cell (sites, bonds made or broken, spins and random moves), and the best of those in the main cell. HSE06 then relaxed the best few at the charges that might be stable, with further starts where a carrier might settle on one atom. In the main cell the lowest states' energies add r²SCAN's change from that k-point to a 2×2×2 mesh. Charged cells have Kumagai and Oba's correction (Phys. Rev. B 89, 195205), by our own code, with the static permittivity. Band edges are the perfect crystal's in the same functional, a hybrid's from a coarse mesh plus r²SCAN's change to a fine one, and they aren't shifted to the measured gap. As a check of the size, r²SCAN's lowest structures were relaxed again in the large cell. There is no spin–orbit coupling, dispersion term or vibrational energy. Each run's spin is collinear and fixed. Open shells with no net spin were tried only on dangling bonds in a covalent crystal, or where some moments had turned over by themselves. Holes on separate anions were mostly tried only with parallel spins, so their net spin is undecided.", "known_error": "Against 60 measured levels of pairs, most of them in Si and none a deep one in an oxide, this method's HSE06 missed by 0.09 eV on average and by at most 0.42, so close levels or spins may be in the wrong order, and 14 of the 60 came out metastable or at or beyond a band's edge. Against 18 measured binding energies HSE06 missed by 0.21 eV on average and by at most 0.74, nearly always binding too strongly. Other functionals' values weren't checked against measurements. Levels in wide-gap oxides and nitrides are probably less sure, since they move with the share of exact exchange. The large cell moved about 95% of r²SCAN's levels and bindings by 0.09 eV or less, though it tends to move a layered host's further. Searching 61 defects again, with three times the random moves, found a lower state in HSE06 for 5 of them, by 0.2 to 0.5 eV, and at 7 of 183 stable charges.", "definitions": "The two parts are nearest neighbours of their kinds of site, and an interstitial lies beside its partner or on an atom beside it. A binding energy is the separate parts' energy less the pair's, so it's positive where they attract. At a fixed charge the parts share it in the cheapest way that their counted states allow, which may leave a hole (h⁺) or an electron (e⁻) to the crystal. At a given Fermi level each has its own stable charge, and electrons come and go at that level. A neutral defect is the lowest of its neutral state and its charged ones with their carriers given to the crystal, at the band's edge or self-trapped. Each charge has the lowest sites, shape and spin that were found for it, so a level may join states on unlike sites. Levels are thermodynamic. Stable charges, structures and unlabelled values are HSE06's. A level at or just beyond an edge is of a localised state, and may lie inside the real gap, above all where HSE06's is too narrow. Another functional's values are for the same charges, from its own valence band, and may lie outside its own gap. They're left out where no such state was obtained in it, or its lowest isn't counted. A state isn't counted if a carrier has over 30% of its weight spread on the far half of the atoms, so shallow, hydrogen-like levels are missing, and such a donor or acceptor shows as charged across the gap. Nor is one in which the host breaks down at an extreme charge, by joining its anions with more holes than the parts bring or by further atoms leaving their sites, though most that have a milder charge's shape do count, as do most pairs with v_O at +2. Such states weren't searched in full. A state's energy is its cell's less the perfect cell's, with its electrons exchanged at the valence band's top and no reservoir for its atoms. Its nearest atoms are in Å from its middle. An atom's moment is the spin in its share of the cell, which can be a neighbour's dangling bond's. A small v is a vacancy.", "notes_with_values_in_HSE06_unless_they_name_another_method": [], "band_gap_eV": {"HSE06": 1.14, "r2SCAN": 0.77}, "binding_energies": {"at_fixed_charge": [{"reaction": "C_Si(0) + Ge_Si(0) → C_Si–Ge_Si(0)", "binding_eV": {"HSE06": -0.09, "r2SCAN": -0.1, "r2SCAN_in_the_large_cell": -0.1}}], "by_fermi_level_in_HSE06": [{"fermi_level": "the valence band's top", "reaction": "C_Si(0) + Ge_Si(0) → C_Si–Ge_Si(0)", "binding_eV": {"HSE06": -0.09}}, {"fermi_level": "mid-gap", "reaction": "C_Si(0) + Ge_Si(0) → C_Si–Ge_Si(0)", "binding_eV": {"HSE06": -0.09}}, {"fermi_level": "the conduction band's bottom", "reaction": "C_Si(0) + Ge_Si(0) → C_Si–Ge_Si(0)", "binding_eV": {"HSE06": -0.09}}], "between_neutral_defects_in_HSE06": {"binding_eV": {"HSE06": -0.09}, "with_their_carriers_in_the_crystal": []}, "further_apart_in_r2SCAN": {"charge": 0, "about": "Some pairings beyond nearest neighbours, on the nearest pair's kinds of site, each relaxed once at its spin, with no search. A negative energy means that it's bound more strongly.", "pairings": [{"sites_apart_Å": 3.85, "energy_above_the_nearest_pair_eV": {"r2SCAN": -0.12}}, {"sites_apart_Å": 4.52, "energy_above_the_nearest_pair_eV": {"r2SCAN": -0.09}}, {"sites_apart_Å": 5.45, "energy_above_the_nearest_pair_eV": {"r2SCAN": -0.1}}]}}, "stable_charges_in_HSE06": [0], "charge_transition_levels": [], "parts_alone": {"C_Si": {"stable_charges_in_HSE06": [0], "charge_transition_levels": []}, "Ge_Si": {"stable_charges_in_HSE06": [0], "charge_transition_levels": []}}, "states": [{"method": "HSE06, with r²SCAN's change to the finer mesh in its energy", "charge": 0, "stable_for_fermi_levels_eV": [0.0, 1.14], "net_spin_μB": 0, "structure": "One C lies on a 4-fold site of Si, with 3 Si at 1.99 Å and 1 Ge at 2.12 Å. One Ge lies 0.30 Å from a 4-fold site of Si, with 1 C at 2.12 Å and 3 Si at 2.44 Å. Those two atoms are 2.12 Å apart.", "energy_eV": {"HSE06": -3272.514}, "of_which_Kumagai_Oba_correction_eV": 0, "nearest_atoms": ["C 0.61 0.61 -0.61", "Ge -0.61 -0.61 0.61", "Si -0.58 1.74 -1.74", "Si 1.74 -0.58 -1.74", "Si 1.74 1.74 0.58", "Si 0.60 -2.11 2.11", "Si -2.11 0.60 2.11", "Si -2.11 -2.11 -0.60"]}], "search": {"charges_tried": [-2, -1, 0, 1, 2], "r2SCAN_relaxations_in_the_small_cell": 132, "r2SCAN_relaxations_in_the_main_cell": 5, "HSE06_relaxations": 1}, "host_crystal": {"lattice": "relaxed in r²SCAN", "primitive_cell_Å": ["0.0000 2.7221 -2.7221", "-2.7221 -2.7221 0.0000", "0.0000 2.7221 2.7221"], "atoms_Å": ["Si -2.0415 0.6805 -2.0416", "Si -0.6805 2.0416 2.0416"], "static_permittivity_in_r2SCAN_xx_yy_zz": [11.7, 11.7, 11.7], "supercells": {"small": {"atoms": 64, "nearest_image_Å": 10.9}, "main": {"atoms": 216, "nearest_image_Å": 16.3, "matrix": [[-3, -6, -3], [-3, 0, 3], [-3, 0, -3]], "k_point": [0.23, -0.23, -0.25]}, "large": {"atoms": 512, "nearest_image_Å": 21.8}}}, "run_times": ["search of many r²SCAN relaxations, four at a time, in the small cell, 7 runs (64 atoms): 284 to 898 s each on 16 vCPUs (AMD EPYC, Intel Xeon).", "r²SCAN relaxation, in the main cell, 9 runs: 70 to 279 s each on 8 vCPUs (AMD EPYC, Intel Xeon).", "HSE06 band edges, in the primitive cell (2 atoms): 7 s on 32 vCPUs (AMD EPYC).", "r²SCAN band edges, in the primitive cell, 2 runs (2 atoms): 6 to 14 s each on 32 vCPUs (AMD EPYC).", "HSE06 relaxation, in the main cell, 2 runs: 7 to 8 s each on one H100.", "r²SCAN single point, in the main cell on 2×2×2 k-points, 6 runs: 87 to 140 s each on 16 vCPUs (AMD EPYC, Intel Xeon).", "r²SCAN single point, in the main cell: 62 s on 8 vCPUs (AMD EPYC).", "r²SCAN relaxation, in the large cell: 113 s on 32 vCPUs (AMD EPYC).", "r²SCAN relaxation, in the large cell: 9 s on one H100."]}